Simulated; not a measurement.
{"title": "Diffusion of Sb through NiAl, by Al vacancies", "series": ["Guests in NiAl, on the Al site", "Sb in intermetallic compounds, on a host atom's site"], "method": "Plane-wave PAW DFT in our DFT code, in a neutral periodic cell of the ideal crystal, of fixed size, at 0 K, with no zero-point energy or spin–orbit coupling. The learned potential PET-OMat-S 1.0 proposed starting structures, and gives none of the values. r²SCAN relaxed them with quicker settings: a 2×2×2 k-mesh, a smearing of 0.2 eV, coarser grids, larger cores for a host's late metals, and plane waves that fade out around 390 eV. r²SCAN's energies are single points at those structures, on a 6×6×6 mesh (interpolated from a coarser one) with that cutoff at 510 eV and a search for lower electronic and magnetic states, and are extrapolated from a smearing of 0.1 eV to none. PBEsol, RPBE and optB86b-vdW gave single points on the coarse mesh, with spin only where r²SCAN has moments and with those structures stretched to each one's own lattice, and take r²SCAN's correction for the mesh.", "search": "The potential found 9 forms and tried 56 paths between them. r²SCAN then made 15 relaxations, screened the saddles that could matter by single points, and made 3 climbing-image elastic bands, from bent starts. No saddle's vibrations were calculated. The search allows one vacancy, within 5.2 Å of the guest, and at most one host atom on a wrong site, so it leaves out clusters of vacancies. This is diffusion through the perfect lattice, while in a real film grain boundaries are often much faster.", "definitions": "The migration barrier is the highest saddle of the lowest path found on which the guest can travel without end, over the defect's lowest form. The pair has to travel as a whole, so the vacancy must also get round the guest, or leave it and come back. A binding energy is positive where the two attract. The activation energies are the highest saddle over the lone guest on its site, with and without the cost of making the vacancy, and hold at low temperature while few guests are paired. But where a vacancy costs less than the binding energy, most guests on these sites are paired in equilibrium, so the one with equilibrium vacancies counts from the pair, and equals the migration barrier. Clusters aren't allowed for. A guest that prefers another sort of site has to pay that difference too. A removed host atom goes to a reservoir at either of two limits. Each is where the host meets that pure element (face-centred cubic Ni; face-centred cubic Al) or, if that comes first, where the other element's vacancies cost nothing. Each method has its own limits, which are named as in r²SCAN. These are outer bounds, which ignore antisites, the host's other compounds and any that the guest would form. A relaxation volume is by how much the defect would swell a free crystal, and directions are on the conventional cell's three axes.", "known_errors": "Against measurements, the main method's activation energies with equilibrium vacancies, taken at a pure element's chemical potential or midway between the two and not at these records' narrower limits, were 51% off on average (2.25 eV, and at worst 101% too high, for Mo in MoSi₂) for 10 cases in TiC, ZrC, NbC, NiAl, MoSi₂, TiSi₂, CoSi₂ and TiN, and 9 were too high. That misses our mark for the values. The other functionals erred alike. The cell's size and the search's limits explain a part. The rest, which wasn't tested, is probably that real samples are off stoichiometry, and diffuse by clusters of defects or along boundaries. So diffusion in a real film may be many decades faster. The barrier wasn't checked apart from the other terms. In tests, a final mesh 1.6 times as dense moved 9 barriers by 0.01 eV on average (0.4% of their size, and 0.03 eV at most), and 21 vacancies' formation energies by 0.03 eV on average (1.4% of their size, and 0.13 eV at most). Cells of twice the size moved 14 barriers by 0.09 eV on average (3.0% of their size, and 0.39 eV at most), and 12 vacancies' formation energies by 0.07 eV on average (2.3% of their size, and 0.29 eV at most). VASP in our DFT code's place moved 7 barriers by 0.01 eV on average (0.3% of their size, and 0.02 eV at most), and 4 vacancies' formation energies by 0.01 eV on average (0.3% of their size, and 0.02 eV at most). The search can miss a lower path or form. Of 53 routes that a test searched again, twice as hard and with other potentials, 4 ended with a saddle or a resting form over 0.1 eV lower, and 2 with one that much higher, by up to 23% of the barrier. Binding energies are less sure in proportion. The denser mesh moved 7 of them by 0.03 eV on average (9% of their size, and 0.06 eV at most), and the larger cells moved 10 by 0.04 eV (10%, and 0.14 eV at most).", "doubts": ["Some of these results are doubtful; see the notes after them."], "host": {"name": "NiAl", "structure": "CsCl type", "space_group": "Pm-3m (221)", "r²SCAN lattice constants, Å": [2.864, 2.864, 2.864], "r²SCAN bulk modulus, GPa": 176, "supercell": "108 sites, at least 12.15 Å from their images", "formation energy, eV per atom": {"r²SCAN": -0.67, "PBEsol": -0.67, "RPBE": -0.64, "optB86b-vdW": -0.66}, "r²SCAN mean Bader charges, e": {"Ni": -1.94, "Al": 1.94}, "r²SCAN chemical potentials, in eV from the pure elements'": {"Ni-rich": {"Ni": 0.0, "Al": -1.35}, "Al-rich (where Ni vacancies cost nothing)": {"Ni": -1.06, "Al": -0.29}}}, "values": {"migration barrier, eV": {"r²SCAN": 2.39, "PBEsol": 2.27, "RPBE": 2.01, "optB86b-vdW": 2.1}, "vacancy's formation energy, eV": {"against pure Al": {"r²SCAN": 2.3, "PBEsol": 2.22, "RPBE": 2.09, "optB86b-vdW": 2.13}, "Ni-rich": {"r²SCAN": 0.96, "PBEsol": 0.88, "RPBE": 0.81, "optB86b-vdW": 0.82}, "Al-rich (where Ni vacancies cost nothing)": {"r²SCAN": 2.01, "PBEsol": 2.0, "RPBE": 1.86, "optB86b-vdW": 1.88}}, "activation energy with equilibrium vacancies, eV": {"Ni-rich": {"r²SCAN": 2.64, "PBEsol": 2.49, "RPBE": 2.18, "optB86b-vdW": 2.24}, "Al-rich (where Ni vacancies cost nothing)": {"r²SCAN": 3.7, "PBEsol": 3.61, "RPBE": 3.22, "optB86b-vdW": 3.31}}, "the lone vacancy": "It rebuilds itself, which gains 0.47 eV in r²SCAN with the quicker settings. Empty or shared site: Ni. An atom of Ni stands on a site of Al.", "binding energy of the lowest pair, eV": {"r²SCAN": 0.71, "PBEsol": 0.66, "RPBE": 0.64, "optB86b-vdW": 0.67}, "activation energy at a fixed concentration of vacancies, eV": {"r²SCAN": 1.68, "PBEsol": 1.61, "RPBE": 1.37, "optB86b-vdW": 1.43}, "the path's highest hop that moves the guest": {"in which": "the guest moves 2.58 Å", "its top over the lowest pair, eV": {"r²SCAN": 1.8, "PBEsol": 1.68, "RPBE": 1.41, "optB86b-vdW": 1.51}}, "directions": "That barrier is for travel in all three dimensions.", "agreement": "r²SCAN, PBEsol, RPBE and optB86b-vdW put the migration barrier from 2.01 to 2.39 eV, a spread of 16% of r²SCAN's value."}, "rates": {"about": "Each is log₁₀ of a rate in s⁻¹, as ν exp(−E/kT) with that functional's energy. ν is 6.2 THz, the frequency in a sine-shaped well of the limiting hop's r²SCAN height, length and mass. That leaves out the entropy and the number of equivalent hops, which can add two or more decades, and an error of 0.1 eV is 0.75 decades at 400 °C.", "one pair's passages over the highest saddle": {"100 °C": {"r²SCAN": -19.5, "PBEsol": -17.8, "RPBE": -14.3, "optB86b-vdW": -15.5}, "400 °C": {"r²SCAN": -5.1, "PBEsol": -4.2, "RPBE": -2.2, "optB86b-vdW": -2.9}, "800 °C": {"r²SCAN": 1.6, "PBEsol": 2.1, "RPBE": 3.4, "optB86b-vdW": 3.0}}}, "the lowest form, in r²SCAN": {"form": "The guest is on a site of Al, 0.27 Å from its centre. Empty or shared site: Ni (2.2 Å from the guest). An atom of Ni (2.6 Å from the guest) stands on a site of Al.", "guest's nearest atoms' distances, Å": {"Ni": [2.5, 2.5, 2.55, 2.55, 2.61, 2.63, 2.63, 2.67], "Al": [2.86, 2.86, 3.02, 3.02, 3.13]}, "guest's Bader charge, e": -0.11, "guest's Bader volume, Å³": 19.2, "guest's moment, μB": 0.0, "relaxation volume, Å³": 0.4, "atoms around the guest (x y z from it, Å)": "Ni 1.65 -1.44 1.21; Ni -1.44 1.65 1.21; Ni -1.35 -1.35 -1.69; Ni 1.59 1.59 1.21; Ni 0.06 0.06 2.61; Ni -1.35 1.53 -1.66; Ni 1.53 -1.35 -1.66; Ni 1.50 1.50 -1.62; Al 0.10 -2.84 -0.23; Al -2.84 0.10 -0.23; Al 3.01 0.09 -0.23; Al 0.09 3.01 -0.23; Al 0.10 0.10 -3.13"}, "the highest saddle, in r²SCAN": {"on a hop in which": "an atom of Al moves 2.82 Å", "that atom's nearest atoms' distances, Å": {"Ni": [2.26, 2.27, 2.32, 2.33]}, "guest's nearest atoms' distances, Å": {"Ni": [2.51, 2.51, 2.51, 2.52, 2.57, 2.57, 2.58, 2.58], "Al": [2.9, 2.93, 2.96, 2.96, 2.99, 3.11]}, "guest's Bader charge, e": -0.08, "guest's Bader volume, Å³": 18.0, "guest's moment, μB": 0.0, "relaxation volume, Å³": 7.5, "atoms around the guest (x y z from it, Å)": "Ni -1.36 1.48 -1.50; Ni -1.36 1.48 1.50; Ni -1.20 -1.46 -1.65; Ni -1.22 -1.46 1.65; Ni 1.53 -1.45 1.47; Ni 1.54 -1.45 -1.47; Ni 1.55 1.48 1.44; Ni 1.55 1.48 -1.44; Al 0.04 -2.90 0.00; Al 0.08 2.93 0.00; Al 0.11 0.05 2.96; Al 0.12 0.05 -2.96; Al 2.99 0.01 0.00; Al -2.84 -1.29 -0.01"}, "path": {"about": "Energies here are r²SCAN's with the quicker settings, over form A, which is the lowest with the final ones. These hops can be repeated without end, and each round advances the guest by 1.65 Å along [1 -1 -1] on average.", "forms": {"A": {"energy, eV": 0.0, "form": "The guest is on a site of Al, 0.27 Å from its centre. Empty or shared site: Ni (2.2 Å from the guest). An atom of Ni (2.6 Å from the guest) stands on a site of Al."}, "B": {"energy, eV": 0.67, "form": "The guest is on a site of Al, 0.14 Å from its centre. Empty site: Al (2.7 Å from the guest)."}, "C": {"energy, eV": 1.15, "form": "The guest is on a site of Al, 0.02 Å from its centre. Empty site: Al (4.0 Å from the guest)."}}, "hops": [{"from": "A", "to": "B", "in which": "an atom of Ni moves 2.51 Å", "top, eV": 1.25}, {"from": "B", "to": "C", "in which": "an atom of Al moves 2.82 Å", "top, eV": 2.38}, {"from": "C", "to": "B", "in which": "an atom of Al moves 2.82 Å", "top, eV": 2.38}, {"from": "B", "to": "B", "in which": "the guest moves 2.58 Å", "top, eV": 1.78}, {"from": "B", "to": "A", "in which": "an atom of Ni moves 2.51 Å", "top, eV": 1.25}]}, "notes_on_the_results": {"doubts": ["A host atom's hop limits the path, and atoms can take wrong sites well under its top. Cycles with two host atoms on wrong sites weren't tried, so the barrier is an upper bound."]}, "run_times": ["r²SCAN relaxation of the perfect supercell, in our DFT code (108 atoms): 32 s on 16 vCPUs (AMD EPYC).", "r²SCAN single points at the full cutoff, on the fine mesh with a search for lower electronic states, and on the coarse mesh, in our DFT code, 2 runs (107 to 108 atoms): 1,017 to 1,209 s each on 16 vCPUs (AMD EPYC).", "single points in PBEsol, RPBE, optB86b-vdW, in our DFT code, 2 runs (107 to 108 atoms): 93 to 97 s each on 8 vCPUs (AMD EPYC).", "relaxations of a reference crystal or molecule in each functional, in our DFT code, 8 runs (1 to 6 atoms): 6 to 54 s each on 8 vCPUs (AMD EPYC, Intel Xeon).", "a search for forms and paths with the learned potential PET-OMat-S 1.0, which only proposes structures (107 atoms): 488 s on 8 vCPUs (AMD EPYC).", "a stretch of the search for the lowest path, which is many r²SCAN relaxations and elastic bands, in our DFT code (107 atoms): 73 s on one H100.", "r²SCAN single points at the full cutoff, on the fine mesh with a search for lower electronic states, and on the coarse mesh, in our DFT code, 4 runs (107 to 108 atoms): 51 to 56 s each on one H100.", "single points in PBEsol, RPBE, optB86b-vdW, in our DFT code, 2 runs (107 to 108 atoms): 10 to 23 s each on one H100.", "a search for single sites' forms with the learned potential PET-OMat-S 1.0, which only proposes structures, 2 runs (107 to 108 atoms): 56 to 195 s each on 4 vCPUs (AMD EPYC).", "r²SCAN relaxations of one site, in our DFT code, 2 runs (107 to 108 atoms): 54 to 61 s each on 8 vCPUs (AMD EPYC, Intel Xeon 6975P-C)."]}